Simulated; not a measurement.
{"formula": "ZnMnF4", "space_group": "P2_1/c", "property": "Bader charges", "method": {"name": "r²SCAN+U (U = 1.7 eV on Mn), with Bader's analysis of the density", "program": "our DFT code", "known_error": "In our tests on over 100 crystals, our DFT code's and VASP's mean charges of an element differed by 0.01 e in the median, and by about 0.3 e at most, in perchlorates, where our DFT code's match a calculation with all the electrons."}, "notes": ["A Bader charge is not an oxidation state: in a salt it's usually smaller, and in an alloy it also counts how the atoms share the space.", "Our own script averages the atoms' charges, and gives any maximum of the density on a bond between two like atoms of a non-metal or metalloid to those atoms.", "The remaining notes are on the crystal's structure and ground state.", "In our tests on five chlorides and bromides, the gap in r²SCAN with a U was up to 1.5 eV too narrow. We have tested no fluoride, whose gap may be several eV too narrow.", "r²SCAN+U can choose the wrong magnetic order, or give one to a crystal that really has none."], "values": {"mean_charges_e": {"Zn": 1.53, "Mn": 1.66, "F": -0.8}, "mean_basin_volumes_Å3": {"Zn": 8.7, "Mn": 10.1, "F": 13.8}}, "structure": {"cell": {"a": 5.746, "b": 4.818, "c": 5.751, "beta": 111.73}, "sites": [["Zn", "2a", 0, 0, 0], ["Mn", "2d", 0.5, 0, 0.5], ["F", "4e", 0.1423, 0.2031, 0.3387], ["F", "4e", 0.3416, 0.6808, 0.6387]], "relaxed_in": "r²SCAN+U (U = 1.7 eV on Mn)", "starting_structure": "a calculated one from the Alexandria database"}, "ground_state": {"method": "r²SCAN+U", "program": "our DFT code", "energy_above_hull_meV_per_atom": 3, "magnetic_order": "antiferromagnetic"}, "run_times": {"this_property": ["Our DFT code, r²SCAN+U single point with Bader charges (24 atoms, 128 k-points, spin-polarised): 39 s on 16 vCPUs (AMD EPYC)."]}}